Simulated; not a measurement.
{"property": "core-level binding energies and their shifts (XPS)", "molecule": "SiMe3(NHSiMe3)", "molecule_name": "hexamethyldisilazane", "structure_from": "One conformer of a single free molecule, which r²SCAN+rVV10 in our DFT code relaxed from the learned potential OrbMol's. Some such vapours are largely dimers, and some of these compounds may never have been made.", "series": ["Core levels of trimethylsilyl compounds, Me3SiX, as free molecules, changing the group X"], "definition": "A binding energy is the energy that takes one electron out of that atom's core shell, with the other electrons relaxed and the nuclei held, as in the main line of an X-ray photoelectron spectrum (XPS). It counts from the vacuum level. A shift is this line less the other, so that a positive one is a higher binding energy. Its initial-state part is the change in the depth of the shell's Kohn–Sham level without a hole, and its final-state part is the rest, which is negative where the hole is better screened. Satellites, multiplets and vibrations are left out.", "method": "Plane-wave PAW DFT in VASP 6.6.1, in r²SCAN, HSE06, RPBE and PBEsol, all on that one structure, with a cutoff of 450 eV, real-space projectors, Gaussian smearing of 0.05 eV and a cube 18 Å wide, with the Coulomb kernel cut off. The PAW files are Si_GW, C, H and N_GW. Each energy is the difference of two self-consistent total energies, with and without the hole (ΔSCF). The hole is spherical and has no spin, and the rest of the core is frozen. The runs have no spin. The electron leaves the molecule. With a hole the bands' fillings are held, with few or no empty bands, so VASP's warnings of too few bands and of their order are expected. The energy is minimised until a step gains under 3 meV, or for at most 40 steps (twice, if those still gain over 30), in PBEsol from the ground state's orbitals, and then in each other functional from the last one's. That aims at the state which grows out of the ground state, though where the hole pulls an empty level down, electrons can drift into it. Charges are Bader's, from critic2, and count the hole's own. They're only a rough guide to a shift, since a hole makes its atom's basin swell, and the border between two atoms of one element moves easily.", "scale": "The calculation gives only differences, so each functional is made to match one measured line of each element, which no shift depends on: Si 2p3/2 at 107.1 eV in SiH4 gas (our estimate from the 107.3 eV that Ozaki et al., 2016 give for Si 2p, which we take for the doublet's centre); C 1s at 290.84 eV in CH4 gas (as given by Wang and Chong, 2025); N 1s at 405.52 eV in NH3 gas (as given by Jana and Herbert, 2023).", "known_errors": "Our lab check was on free molecules. r²SCAN missed 90 measured shifts between two gases or two atoms of one by 0.14 eV on average, or 7% of their mean size (HSE06 by 0.16 eV, RPBE by 0.21 eV and PBEsol by 0.17 eV), and by 0.8 at most, and had the right sign in 86 of the 86 of 0.2 eV or more. That met our own marks. On the molecules by which we chose the PAW files, r²SCAN's shifts differed on average from those of all-electron PySCF, whose whole core relaxes, by 0.18 eV for Si (7%; 6 molecules; 0.11 eV in the final-state part alone), 0.05 eV for C (1%; 10 molecules; 0.03 eV in the final-state part alone) and 0.04 eV for N (1%; 8 molecules; 0.02 eV in the final-state part alone). A line also depends on its structure: bonds 0.02 Å shorter moved one molecule's Hf 4f by 0.22 eV.", "lines": [{"line": "Si 2p3/2", "atom": "Si1", "which_is": "Si bonded to N and 3 C", "atoms_like_it_with_itself": 2, "bond_lengths_ang": {"N": [1.73], "C": [1.87, 1.87, 1.87]}, "binding_energy_eV": {"r²SCAN": 105.89, "HSE06": 105.91, "RPBE": 105.81, "PBEsol": 105.89}, "shifts": [{"from": "free SiH4's Si bonded to 4 H", "eV": {"r²SCAN": -1.21, "HSE06": -1.19, "RPBE": -1.29, "PBEsol": -1.21}, "initial-state_part_in_r²SCAN_eV": -0.56, "final-state_part_in_r²SCAN_eV": -0.65}], "in_r²SCAN": {"bader_charge_without_and_with_the_hole_e": [2.87, 2.19]}}, {"line": "C 1s", "atom": "C2", "which_is": "C bonded to 3 H and Si", "atoms_like_it_with_itself": 6, "bond_lengths_ang": {"H": [1.09, 1.09, 1.09], "Si": [1.87]}, "binding_energy_eV": {"r²SCAN": 289.61, "HSE06": 289.62, "RPBE": 289.58, "PBEsol": 289.66}, "shifts": [{"from": "free CH4's C bonded to 4 H", "eV": {"r²SCAN": -1.23, "HSE06": -1.22, "RPBE": -1.26, "PBEsol": -1.18}, "initial-state_part_in_r²SCAN_eV": -0.26, "final-state_part_in_r²SCAN_eV": -0.97}], "in_r²SCAN": {"bader_charge_without_and_with_the_hole_e": [-0.71, -1.36], "range_of_the_like_atoms'_initial-state_shifts_from_this_one_eV": [-0.1, 0.04]}}, {"line": "N 1s", "atom": "N3", "which_is": "N bonded to H and 2 Si", "atoms_like_it_with_itself": 1, "bond_lengths_ang": {"H": [1.01], "Si": [1.73, 1.73]}, "binding_energy_eV": {"r²SCAN": 403.11, "HSE06": 403.12, "RPBE": 403.02, "PBEsol": 403.19}, "shifts": [{"from": "free NH3's N bonded to 3 H", "eV": {"r²SCAN": -2.41, "HSE06": -2.4, "RPBE": -2.5, "PBEsol": -2.33}, "initial-state_part_in_r²SCAN_eV": -0.69, "final-state_part_in_r²SCAN_eV": -1.72}], "in_r²SCAN": {"bader_charge_without_and_with_the_hole_e": [-1.98, -1.55]}}], "agreement_of_the_functionals": {"shifts_whose_sign_they_agree_on": 3, "shifts_whose_sign_they_disagree_on": 0, "their_mean_span": "0.12 eV, or 7% of the shifts' mean size"}, "structure": {"about": "In Å. The atoms with lines are numbered.", "atoms": ["Si1 0.00 0.00 0.00", "C2 -1.04 1.03 -1.16", "N3 0.91 1.04 1.05", "Si 1.77 2.51 0.72", "C 0.61 3.98 0.60", "H 0.05 4.11 1.53", "H 1.16 4.90 0.40", "H -0.11 3.84 -0.21", "C 2.97 2.79 2.13", "H 2.44 2.86 3.08", "H 3.52 3.72 1.99", "H 3.69 1.97 2.20", "C 2.69 2.35 -0.90", "H 2.02 2.15 -1.74", "H 3.42 1.54 -0.86", "H 3.23 3.27 -1.13", "C -1.09 -1.07 1.07", "C 1.12 -1.10 -1.03", "H -0.50 -1.66 1.78", "H -1.67 -1.77 0.47", "H -1.79 -0.47 1.65", "H -1.75 1.65 -0.61", "H -0.43 1.69 -1.78", "H -1.61 0.39 -1.84", "H 0.54 -1.76 -1.68", "H 1.75 -1.72 -0.39", "H 1.78 -0.50 -1.66", "H 0.93 0.75 2.01"]}, "run_times": ["the ground state of a molecule in VASP, in PBEsol and then RPBE and then r²SCAN and then HSE06 (28 atoms): 273 s on 16 vCPUs (AMD EPYC).", "a core hole of a molecule in VASP, in PBEsol and then RPBE and then r²SCAN and then HSE06, 3 runs (28 atoms): 256 to 317 s each on 16 vCPUs (AMD EPYC)."]}